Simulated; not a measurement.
{"formula": "TlSbP2S6", "space_group": "P2_1", "property": "infrared spectrum", "method": {"name": "r²SCAN+rVV10, from the harmonic vibrations at Γ and the Born charges, with the response to a field in r²SCAN", "program": "dft", "known_error": "In our tests of r²SCAN on 200 measured infrared and Raman lines of 41 crystals, half of the frequencies were within 1.6% and nine in ten within 7%, soft ones worst, but no intensity was compared with a measurement."}, "notes": ["By symmetry, the optical modes are 29A + 28B, seen in both Raman and infrared spectra.", "Only a few kinds of bond are examined in naming a mode's motion, so it may also stretch others.", "The lines are at their harmonic, transverse frequencies. Stability away from Γ wasn't calculated. Intensities are areas, averaged over directions and for a mole of the formula as it's written. A relative one has the largest as 100. Brackets give the direction of the field that is absorbed. Only the main shares of the kinetic energy are given.", "The values leave out spin–orbit coupling.", "The remaining notes are on the crystal's structure and ground state.", "The gap in r²SCAN+rVV10 is typically 20 to 30% too narrow, by our tests."], "caution": "Some of these results are doubtful; see the notes after them.", "structure": {"cell": {"a": 6.592, "b": 7.667, "c": 9.597, "beta": 91.13}, "sites": [["Tl", "2a", 0.1898, 0, 0.006], ["Sb", "2a", 0.3159, 0.7119, 0.4834], ["P", "2a", 0.1939, 0.2917, 0.3259], ["P", "2a", 0.3002, 0.5106, 0.1916], ["S", "2a", 0.0707, 0.7062, 0.7529], ["S", "2a", 0.0897, 0.6964, 0.2291], ["S", "2a", 0.1683, 0.4069, 0.5206], ["S", "2a", 0.3309, 0.4247, 0.0003], ["S", "2a", 0.4123, 0.1014, 0.3245], ["S", "2a", 0.441, 0.0863, 0.6991]], "relaxed_in": "r²SCAN+rVV10", "starting_structure": "a calculated one from the Materials Project"}, "values": {"infrared_active_lines": 57, "strongest_line_cm-1": 593, "its_intensity_km_per_mol": 506, "total_intensity_km_per_mol": 3728, "highest_polar_longitudinal_frequency_cm-1": 667, "lines": [{"frequency_cm-1": 36, "symmetry": "A (∥ b)", "relative_intensity": 0, "raman_active": true, "kinetic_energy": "Tl 72%"}, {"frequency_cm-1": 38, "symmetry": "A (∥ b)", "relative_intensity": 0, "raman_active": true, "kinetic_energy": "Tl 94%"}, {"frequency_cm-1": 39, "symmetry": "B (⊥ b)", "relative_intensity": 1, "raman_active": true, "kinetic_energy": "Tl 88%"}, {"frequency_cm-1": 40, "symmetry": "A (∥ b)", "relative_intensity": 2, "raman_active": true, "kinetic_energy": "Tl 77%"}, {"frequency_cm-1": 43, "symmetry": "B (⊥ b)", "relative_intensity": 1, "raman_active": true, "kinetic_energy": "Tl 65%, Sb 16%, S 16%"}, {"frequency_cm-1": 54, "symmetry": "B (⊥ b)", "relative_intensity": 22, "raman_active": true, "kinetic_energy": "Tl 61%, S 27%"}, {"frequency_cm-1": 59, "symmetry": "A (∥ b)", "relative_intensity": 0, "raman_active": true, "kinetic_energy": "Sb 72%, S 18%"}, {"frequency_cm-1": 60, "symmetry": "A (∥ b)", "relative_intensity": 0, "raman_active": true, "kinetic_energy": "Sb 73%, S 18%"}, {"frequency_cm-1": 72, "symmetry": "B (⊥ b)", "relative_intensity": 21, "raman_active": true, "kinetic_energy": "S 50%, Sb 37%"}, {"frequency_cm-1": 75, "symmetry": "B (⊥ b)", "relative_intensity": 0, "raman_active": true, "kinetic_energy": "S 69%"}, {"frequency_cm-1": 81, "symmetry": "A (∥ b)", "relative_intensity": 1, "raman_active": true, "kinetic_energy": "S 80%", "motion": "turns P₂S₆ groups"}, {"frequency_cm-1": 86, "symmetry": "B (⊥ b)", "relative_intensity": 13, "raman_active": true, "kinetic_energy": "S 47%, Sb 37%"}, {"frequency_cm-1": 89, "symmetry": "B (⊥ b)", "relative_intensity": 11, "raman_active": true, "kinetic_energy": "S 53%, Sb 33%"}, {"frequency_cm-1": 90, "symmetry": "A (∥ b)", "relative_intensity": 3, "raman_active": true, "kinetic_energy": "S 72%, P 21%", "motion": "shifts P₂S₆ groups"}, {"frequency_cm-1": 100, "symmetry": "A (∥ b)", "relative_intensity": 12, "raman_active": true, "kinetic_energy": "S 71%, Sb 16%"}, {"frequency_cm-1": 113, "symmetry": "A (∥ b)", "relative_intensity": 1, "raman_active": true, "kinetic_energy": "S 80%", "motion": "turns P₂S₆ groups"}, {"frequency_cm-1": 114, "symmetry": "B (⊥ b)", "relative_intensity": 39, "raman_active": true, "kinetic_energy": "S 75%, Sb 23%"}, {"frequency_cm-1": 122, "symmetry": "A (∥ b)", "relative_intensity": 6, "raman_active": true, "kinetic_energy": "S 81%", "motion": "bends P₂S₆ groups"}, {"frequency_cm-1": 130, "symmetry": "B (⊥ b)", "relative_intensity": 16, "raman_active": true, "kinetic_energy": "S 75%, Sb 22%"}, {"frequency_cm-1": 135, "symmetry": "A (∥ b)", "relative_intensity": 3, "raman_active": true, "kinetic_energy": "S 85%", "motion": "bends P₂S₆ groups"}, {"frequency_cm-1": 140, "symmetry": "B (⊥ b)", "relative_intensity": 9, "raman_active": true, "kinetic_energy": "S 84%", "motion": "bends P₂S₆ groups"}, {"frequency_cm-1": 147, "symmetry": "B (⊥ b)", "relative_intensity": 3, "raman_active": true, "kinetic_energy": "S 96%", "motion": "bends P₂S₆ groups"}, {"frequency_cm-1": 154, "symmetry": "A (∥ b)", "relative_intensity": 5, "raman_active": true, "kinetic_energy": "S 85%", "motion": "bends P₂S₆ groups"}, {"frequency_cm-1": 154, "symmetry": "B (⊥ b)", "relative_intensity": 16, "raman_active": true, "kinetic_energy": "S 71%, Sb 24%"}, {"frequency_cm-1": 156, "symmetry": "A (∥ b)", "relative_intensity": 1, "raman_active": true, "kinetic_energy": "S 83%", "motion": "bends P₂S₆ groups"}, {"frequency_cm-1": 162, "symmetry": "A (∥ b)", "relative_intensity": 4, "raman_active": true, "kinetic_energy": "S 65%, P 18%, Sb 17%"}, {"frequency_cm-1": 163, "symmetry": "B (⊥ b)", "relative_intensity": 0, "raman_active": true, "kinetic_energy": "S 88%", "motion": "bends P₂S₆ groups"}, {"frequency_cm-1": 182, "symmetry": "A (∥ b)", "relative_intensity": 0, "raman_active": true, "kinetic_energy": "S 95%", "motion": "bends P₂S₆ groups"}, {"frequency_cm-1": 187, "symmetry": "A (∥ b)", "relative_intensity": 1, "raman_active": true, "kinetic_energy": "S 87%", "motion": "bends P₂S₆ groups"}, {"frequency_cm-1": 194, "symmetry": "B (⊥ b)", "relative_intensity": 0, "raman_active": true, "kinetic_energy": "S 83%", "motion": "bends P₂S₆ groups"}, {"frequency_cm-1": 208, "symmetry": "B (⊥ b)", "relative_intensity": 4, "raman_active": true, "kinetic_energy": "S 82%, P 17%", "motion": "bends P₂S₆ groups"}, {"frequency_cm-1": 219, "symmetry": "B (⊥ b)", "relative_intensity": 21, "raman_active": true, "kinetic_energy": "S 79%, P 18%", "motion": "bends P₂S₆ groups"}, {"frequency_cm-1": 230, "symmetry": "A (∥ b)", "relative_intensity": 0, "raman_active": true, "kinetic_energy": "S 81%, P 17%", "motion": "bends P₂S₆ groups"}, {"frequency_cm-1": 234, "symmetry": "A (∥ b)", "relative_intensity": 0, "raman_active": true, "kinetic_energy": "S 73%, P 27%", "motion": "bends P₂S₆ groups"}, {"frequency_cm-1": 238, "symmetry": "B (⊥ b)", "relative_intensity": 16, "raman_active": true, "kinetic_energy": "S 76%, P 23%", "motion": "bends P₂S₆ groups"}, {"frequency_cm-1": 249, "symmetry": "B (⊥ b)", "relative_intensity": 7, "raman_active": true, "kinetic_energy": "S 69%, P 28%", "motion": "bends P₂S₆ groups"}, {"frequency_cm-1": 250, "symmetry": "A (∥ b)", "relative_intensity": 0, "raman_active": true, "kinetic_energy": "S 79%, P 19%", "motion": "bends P₂S₆ groups"}, {"frequency_cm-1": 271, "symmetry": "B (⊥ b)", "relative_intensity": 32, "raman_active": true, "kinetic_energy": "S 92%", "motion": "bends P₂S₆ groups"}, {"frequency_cm-1": 273, "symmetry": "A (∥ b)", "relative_intensity": 5, "raman_active": true, "kinetic_energy": "S 91%", "motion": "bends P₂S₆ groups"}, {"frequency_cm-1": 289, "symmetry": "A (∥ b)", "relative_intensity": 7, "raman_active": true, "kinetic_energy": "S 90%", "motion": "bends P₂S₆ groups"}, {"frequency_cm-1": 290, "symmetry": "B (⊥ b)", "relative_intensity": 16, "raman_active": true, "kinetic_energy": "S 79%, P 19%", "motion": "bends P₂S₆ groups"}, {"frequency_cm-1": 302, "symmetry": "A (∥ b)", "relative_intensity": 39, "raman_active": true, "kinetic_energy": "S 73%, P 21%", "motion": "bends P₂S₆ groups"}, {"frequency_cm-1": 306, "symmetry": "B (⊥ b)", "relative_intensity": 0, "raman_active": true, "kinetic_energy": "S 84%", "motion": "bends P₂S₆ groups"}, {"frequency_cm-1": 369, "symmetry": "B (⊥ b)", "relative_intensity": 4, "raman_active": true, "kinetic_energy": "S 79%, P 21%", "motion": "stretches P–P"}, {"frequency_cm-1": 372, "symmetry": "A (∥ b)", "relative_intensity": 0, "raman_active": true, "kinetic_energy": "S 77%, P 22%", "motion": "stretches P–P"}, {"frequency_cm-1": 435, "symmetry": "A (∥ b)", "relative_intensity": 12, "raman_active": true, "kinetic_energy": "S 76%, P 23%", "motion": "stretches P–S symmetrically"}, {"frequency_cm-1": 437, "symmetry": "B (⊥ b)", "relative_intensity": 12, "raman_active": true, "kinetic_energy": "S 77%, P 22%", "motion": "stretches P–S symmetrically"}, {"frequency_cm-1": 511, "symmetry": "A (∥ b)", "relative_intensity": 48, "raman_active": true, "kinetic_energy": "P 66%, S 34%", "motion": "stretches P–S antisymmetrically"}, {"frequency_cm-1": 520, "symmetry": "B (⊥ b)", "relative_intensity": 12, "raman_active": true, "kinetic_energy": "P 71%, S 28%", "motion": "stretches P–S"}, {"frequency_cm-1": 534, "symmetry": "A (∥ b)", "relative_intensity": 24, "raman_active": true, "kinetic_energy": "P 69%, S 31%", "motion": "stretches P–S"}, {"frequency_cm-1": 537, "symmetry": "B (⊥ b)", "relative_intensity": 38, "raman_active": true, "kinetic_energy": "P 66%, S 34%", "motion": "stretches P–S antisymmetrically"}, {"frequency_cm-1": 552, "symmetry": "B (⊥ b)", "relative_intensity": 12, "raman_active": true, "kinetic_energy": "P 60%, S 40%", "motion": "stretches P–S antisymmetrically"}, {"frequency_cm-1": 554, "symmetry": "A (∥ b)", "relative_intensity": 8, "raman_active": true, "kinetic_energy": "P 60%, S 40%", "motion": "stretches P–S antisymmetrically"}, {"frequency_cm-1": 588, "symmetry": "A (∥ b)", "relative_intensity": 1, "raman_active": true, "kinetic_energy": "P 62%, S 38%", "motion": "stretches P–S antisymmetrically"}, {"frequency_cm-1": 593, "symmetry": "B (⊥ b)", "relative_intensity": 100, "raman_active": true, "kinetic_energy": "P 63%, S 37%", "motion": "stretches P–S antisymmetrically"}, {"frequency_cm-1": 655, "symmetry": "B (⊥ b)", "relative_intensity": 95, "raman_active": true, "kinetic_energy": "P 64%, S 36%", "motion": "stretches P–S antisymmetrically"}, {"frequency_cm-1": 658, "symmetry": "A (∥ b)", "relative_intensity": 27, "raman_active": true, "kinetic_energy": "P 64%, S 36%", "motion": "stretches P–S antisymmetrically"}]}, "ground_state": {"method": "r²SCAN+rVV10", "program": "dft", "energy_above_hull_meV_per_atom": 0, "magnetic_order": "none"}, "notes_on_the_results": {"notes": ["The second strongest line, at 655 cm⁻¹, is 95% as strong as the strongest, so a small error could make them change places.", "The Born charges, as means over directions and each element's atoms, are 2.21 for Tl, 4.14 for Sb, 2.02 for P and −1.73 for S. A line's dipole needn't follow from the mean Born charges, since their principal values run from 1.84 to 2.70 for Tl, from 3.17 to 5.25 for Sb, from 0.20 to 3.60 for P and from −3.46 to −0.62 for S."]}, "run_times": {"this_property": ["r²SCAN+rVV10 finite-difference Γ-point phonons with their ground state (20 atoms, 36 k-points): 5.3 min on 16 vCPUs (AMD EPYC).", "r²SCAN DFPT permittivity and Born charges with their ground state (20 atoms, 36 k-points, further k-points of its own for the field's response): 11 min on 4 vCPUs (AMD EPYC 7R43).", "Together these used 2.1 vCPU-hours."]}}